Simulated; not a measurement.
{"material": "amorphous La₀.₈Si₀.₂O₁.₆ on monolayer WS₂", "family": "amorphous insulators on monolayer channels", "design": {"channel": "WS2", "host": "La", "guest": "Si", "share": 0.2, "nitrogen": 0}, "what": "one periodic stack of amorphous La₀.₈Si₀.₂O₁.₆ and monolayer WS₂, with two interfaces", "formula": "La32W12H8O68S24Si8", "method": "A stack is periodic, with one perfect trigonal prismatic sheet of 12 formula units between the two faces of a film of the insulator. The film was melted and quenched alone by the learned potential PET-MAD, with every mass set to 25 u, and four hydrogens on each face, which extra anions balance (two H₂O in an oxide). Restraints kept it within 21 Å, the anions apart, and each hydrogen on an anion near its face. That potential, with D3's dispersion, laid the sheet on the film and set the stack's height. Then r²SCAN+rVV10 relaxed its atoms for up to about eight steps at Γ, and r²SCAN at one other k-point lined up the sheet and the film's middle by the potentials at their atoms. The insulator's edges are medians over 6 cells of the glass alone, which PET-MAD quenched and r²SCAN relaxed. They are from PBE0 with 1/ε∞ of exact exchange, in one snapshot of PET-MAD's zero-point and 300 K vibrations. The sheet is cut from the 2H crystal, as r²SCAN+rVV10 relaxes that. Its edges are the free sheet's in HSE06, each moved as spin–orbit coupling moves r²SCAN's. The code is our DFT code, but for the crystal, the spin–orbit shifts and the glass's ε∞, which are VASP's.", "check_against_measurements": {"summary": "This method failed its check, against 20 barriers for holes by photoemission on MoS₂ and WS₂ of one or more layers. A change of insulator was 1.31 eV off (root mean square), where 0.5 was allowed and predicting no change gives 1.28. The values were 1.0 eV off, and the worst, one each of TiO₂ and ZnO, 2.5 eV. Three changes of channel on silica were 0.95 eV off, against 0.57. Six conduction edges by internal photoemission were from 0.4 eV too low to 1.4 eV too high. These figures are from before hydrogen was tethered to the anions in the melt. The channel's gap, which the barrier for electrons subtracts, is unchecked, as are the density, the permittivity and the bonds.", "properties": {}}, "caveats": ["The barriers rest on the dipoles of the film's faces, which the potential and the assumed amount of hydrogen set, and the standard errors leave that out. The potential feels no long-range field, and nothing keeps a film unpolarised. So a stack's barriers are for the film's middle, between faces whose own can differ by 2 eV. An insulator that is grown on a sheet may meet it quite differently, and its screening of the sheet's gap isn't included.", "A stack has a gap if r²SCAN gives it over 0.3 eV at its one k-point. The others are averaged in, and the mean is unsound if they are the majority.", "By our own rule, a cell is partly crystallised if its cations' strongest Bragg peak is over half a perfect crystal's. Glassy ones have 0.15 to 0.4 of it, and some lie between.", "The hybrid's gaps of these glasses can miss those of real films by about 2 eV either way. Silica's is 9.9 eV against a measured 8.9 (Afanas'ev and Stesmans, 2000).", "The quick quench leaves defects in some films, such as molecules of water, or silicon with under four anions."], "this_stack": {"electron_barrier_ev": 3.493, "hole_barrier_ev": 0.253, "r2scan_gap_at_one_k_point_ev": 1.136}, "mean_of_all_stacks": {"electron_barrier_ev": 3.402, "hole_barrier_ev": 0.341, "percent_with_a_gap": 100.0}, "partly_crystallised": false, "strongest_bragg_peak_of_the_cations": 0.259, "closest_pair_across_without_hydrogen": {"atoms": "S–O", "angstrom": 2.84}, "hydrogens_on_no_anion": 0, "oxygens_with_two_or_more_hydrogens": 0, "silicons_with_under_four_anions": 0, "quench_ps": 15.3, "structure_from_learned_potential": {"lattice_angstrom": [[10.97, 0.0, 0.0], [-5.485, 9.5, 0.0], [0.0, 0.0, 24.39]], "sites_fractional": [["W", 0.1707, 0.6702, 0.0635], ["S", 0.8402, 0.3394, 1.0], ["S", 0.8365, 0.3363, 0.1287], ["W", 0.3387, 0.0042, 0.061], ["S", 0.0047, 0.6701, 1.0], ["S", 0.0065, 0.6729, 0.1282], ["W", 0.1717, 0.1703, 0.0622], ["S", 0.8389, 0.8367, 0.9984], ["S", 0.8379, 0.8369, 0.1264], ["W", 0.3388, 0.5042, 0.063], ["S", 0.0048, 0.1719, 0.9989], ["S", 0.0059, 0.1685, 0.1278], ["W", 0.5061, 0.8369, 0.0607], ["S", 0.168, 0.5015, 0.0021], ["S", 0.1726, 0.5044, 0.1281], ["W", 0.5047, 0.3371, 0.0625], ["S", 0.1711, 0.0036, 0.9977], ["S", 0.1734, 0.0049, 0.1258], ["W", 0.671, 0.6708, 0.0627], ["S", 0.3381, 0.3378, 0.9982], ["S", 0.3386, 0.3376, 0.1256], ["W", 0.8395, 0.0039, 0.0628], ["S", 0.5045, 0.6691, 0.9976], ["S", 0.5046, 0.6726, 0.1259], ["W", 0.6727, 0.1715, 0.0628], ["S", 0.3366, 0.8346, 0.9973], ["S", 0.3408, 0.8372, 0.1241], ["W", 0.8386, 0.5041, 0.0646], ["S", 0.5069, 0.1715, 0.9976], ["S", 0.5045, 0.1706, 0.1258], ["W", 0.0056, 0.8377, 0.0628], ["S", 0.6716, 0.5039, 0.0003], ["S", 0.6702, 0.5041, 0.1277], ["W", 0.003, 0.3351, 0.065], ["S", 0.6745, 0.0055, 0.9982], ["S", 0.6709, 0.003, 0.1258], ["O", 0.1646, 0.8423, 0.8463], ["O", 0.3622, 0.7502, 0.5207], ["O", 0.0334, 0.808, 0.3573], ["O", 0.3641, 0.8883, 0.7521], ["La", 0.525, 0.8826, 0.2483], ["La", 0.7889, 0.0149, 0.8491], ["O", 0.1658, 0.7602, 0.4504], ["La", 0.0556, 0.1093, 0.5474], ["O", 0.6141, 0.4377, 0.3064], ["O", 0.6752, 0.4087, 0.6078], ["La", 0.7488, 0.4509, 0.7162], ["La", 0.2712, 0.4111, 0.812], ["O", 0.8641, 0.5013, 0.7941], ["O", 0.022, 0.918, 0.4963], ["Si", 0.7291, 0.9623, 0.6088], ["O", 0.5598, 0.6653, 0.2556], ["La", 0.7787, 0.6699, 0.3063], ["O", 0.214, 0.8533, 0.6344], ["La", 0.8289, 0.2985, 0.3116], ["O", 0.5496, 0.9335, 0.8796], ["O", 0.3239, 0.0192, 0.5503], ["O", 0.0657, 0.0977, 0.3886], ["O", 0.2329, 0.2153, 0.476], ["La", 0.4033, 0.6166, 0.5779], ["O", 0.6827, 0.6185, 0.7749], ["O", 0.958, 0.5656, 0.6663], ["Si", 0.2889, 0.0169, 0.6149], ["O", 0.2711, 0.2692, 0.2499], ["La", 0.1816, 0.6689, 0.7028], ["O", 0.8294, 0.9554, 0.6592], ["La", 0.5409, 0.418, 0.3986], ["O", 0.0118, 0.2486, 0.8203], ["La", 0.604, 0.3162, 0.8527], ["La", 0.1342, 0.3259, 0.412], ["O", 0.7068, 0.0663, 0.3759], ["Si", 0.3673, 0.3505, 0.5049], ["O", 0.7201, 0.1072, 0.605], ["O", 0.7471, 0.2174, 0.8646], ["O", 0.9324, 0.5521, 0.3057], ["O", 0.608, 0.2383, 0.3764], ["La", 0.6065, 0.7428, 0.712], ["O", 0.9679, 0.2363, 0.4978], ["O", 0.724, 0.6357, 0.6582], ["O", 0.7197, 0.7629, 0.864], ["O", 0.2653, 0.0478, 0.3238], ["O", 0.3843, 0.4917, 0.4754], ["La", 0.3329, 0.7745, 0.8392], ["La", 0.9652, 0.4182, 0.8527], ["La", 0.7863, 0.7668, 0.4878], ["O", 0.8807, 0.674, 0.5706], ["O", 0.6555, 0.8285, 0.4266], ["O", 0.619, 0.6004, 0.5562], ["La", 0.981, 0.5972, 0.4009], ["O", 0.0381, 0.29, 0.3098], ["O", 0.7917, 0.9054, 0.325], ["O", 0.9726, 0.8448, 0.2446], ["O", 0.9732, 0.9668, 0.7901], ["La", 0.0538, 0.0785, 0.3009], ["O", 0.2306, 0.5376, 0.8853], ["O", 0.52, 0.8203, 0.3396], ["La", 0.3784, 0.7388, 0.4281], ["O", 0.0575, 0.7953, 0.7359], ["La", 0.5838, 0.0781, 0.7138], ["Si", 0.8571, 0.2835, 0.4773], ["La", 0.5782, 0.2048, 0.5536], ["O", 0.5713, 0.8359, 0.6264], ["O", 0.8245, 0.5309, 0.892], ["O", 0.5009, 0.3267, 0.4943], ["O", 0.165, 0.0561, 0.6272], ["La", 0.1934, 0.9899, 0.4209], ["O", 0.1966, 0.564, 0.3764], ["O", 0.2207, 0.231, 0.7468], ["Si", 0.6013, 0.1079, 0.41], ["O", 0.5541, 0.2435, 0.7618], ["O", 0.351, 0.1561, 0.86], ["O", 0.9091, 0.35, 0.4163], ["La", 0.1552, 0.739, 0.5444], ["O", 0.1787, 0.5545, 0.7831], ["La", 0.4603, 0.2031, 0.277], ["O", 0.8464, 0.3827, 0.5235], ["Si", 0.6776, 0.9026, 0.3673], ["O", 0.4326, 0.1298, 0.6455], ["O", 0.8188, 0.2691, 0.702], ["O", 0.398, 0.5539, 0.6779], ["O", 0.7986, 0.9392, 0.5536], ["La", 0.2275, 0.0171, 0.7794], ["La", 0.2834, 0.4989, 0.2911], ["La", 0.1504, 0.7933, 0.2799], ["O", 0.3526, 0.9767, 0.23], ["O", 0.1722, 0.5731, 0.6016], ["La", 0.9684, 0.8152, 0.6582], ["O", 0.4438, 0.9865, 0.4212], ["O", 0.0773, 0.2639, 0.6452], ["O", 0.4819, 0.6687, 0.8027], ["Si", 0.7214, 0.5727, 0.5956], ["O", 0.3201, 0.3468, 0.5681], ["O", 0.6377, 0.134, 0.2649], ["O", 0.7611, 0.6111, 0.4077], ["La", 0.9432, 0.3685, 0.6165], ["La", 0.9234, 0.738, 0.8254], ["La", 0.9599, 0.144, 0.7295], ["O", 0.5063, 0.4775, 0.856], ["O", 0.3427, 0.3991, 0.3598], ["O", 0.706, 0.9829, 0.761], ["Si", 0.598, 0.6331, 0.8295], ["O", 0.6866, 0.1599, 0.47], ["La", 0.312, 0.315, 0.6632], ["O", 0.2997, 0.7068, 0.2588], ["H", 0.5574, 0.6192, 0.2217], ["H", 0.2593, 0.2672, 0.2106], ["H", 0.9486, 0.8463, 0.2066], ["H", 0.3443, 0.9731, 0.1907], ["H", 0.5757, 0.0287, 0.8899], ["H", 0.8141, 0.5496, 0.9297], ["H", 0.2581, 0.5295, 0.922], ["H", 0.3012, 0.1034, 0.892]]}, "structure_after_r2scan": {"lattice_angstrom": [[10.97, 0.0, 0.0], [-5.485, 9.5, 0.0], [0.0, 0.0, 24.39]], "sites_fractional": [["W", 0.1556, 0.7078, 0.0598], ["S", 0.8242, 0.374, 0.9967], ["S", 0.8225, 0.3747, 0.1256], ["W", 0.324, 0.0418, 0.0586], ["S", 0.9899, 0.7092, 0.9957], ["S", 0.9904, 0.7084, 0.1244], ["W", 0.1571, 0.2087, 0.0596], ["S", 0.8241, 0.8761, 0.9953], ["S", 0.8229, 0.8744, 0.1243], ["W", 0.3228, 0.5425, 0.0594], ["S", 0.9902, 0.2093, 0.9957], ["S", 0.9911, 0.2073, 0.1251], ["W", 0.4912, 0.8749, 0.0582], ["S", 0.1522, 0.5408, 0.9971], ["S", 0.1574, 0.5425, 0.125], ["W", 0.4907, 0.3758, 0.0593], ["S", 0.1563, 0.0419, 0.9949], ["S", 0.1587, 0.0423, 0.1238], ["W", 0.6567, 0.7086, 0.0594], ["S", 0.3234, 0.375, 0.9951], ["S", 0.3245, 0.3771, 0.1232], ["W", 0.8243, 0.0421, 0.0602], ["S", 0.4902, 0.7078, 0.9941], ["S", 0.4902, 0.7092, 0.1234], ["W", 0.6573, 0.2085, 0.0604], ["S", 0.3228, 0.8737, 0.9941], ["S", 0.324, 0.8731, 0.1214], ["W", 0.8234, 0.5415, 0.0604], ["S", 0.4925, 0.2095, 0.9948], ["S", 0.4894, 0.2087, 0.1238], ["W", 0.9906, 0.8757, 0.0599], ["S", 0.6573, 0.5424, 0.9956], ["S", 0.656, 0.542, 0.1243], ["W", 0.9894, 0.3742, 0.0615], ["S", 0.6593, 0.0439, 0.9955], ["S", 0.6562, 0.0406, 0.124], ["O", 0.1742, 0.8388, 0.8454], ["O", 0.3545, 0.7254, 0.5223], ["O", 0.0339, 0.8106, 0.3606], ["O", 0.3695, 0.8586, 0.751], ["La", 0.5441, 0.8883, 0.2491], ["La", 0.7667, 0.9926, 0.848], ["O", 0.1791, 0.7637, 0.4513], ["La", 0.042, 0.0894, 0.5532], ["O", 0.6279, 0.4476, 0.3092], ["O", 0.6855, 0.3872, 0.6015], ["La", 0.7465, 0.4178, 0.712], ["La", 0.2711, 0.3711, 0.8182], ["O", 0.8472, 0.4608, 0.795], ["O", 0.0135, 0.9069, 0.4978], ["Si", 0.716, 0.9419, 0.6069], ["O", 0.5813, 0.6756, 0.2542], ["La", 0.7979, 0.6803, 0.3116], ["O", 0.2034, 0.8269, 0.6352], ["La", 0.8539, 0.3023, 0.3145], ["O", 0.5311, 0.9086, 0.8847], ["O", 0.3029, 0.9984, 0.5507], ["O", 0.0777, 0.1017, 0.391], ["O", 0.221, 0.1988, 0.4832], ["La", 0.4045, 0.5972, 0.5779], ["O", 0.6739, 0.5794, 0.7788], ["O", 0.9568, 0.5368, 0.6649], ["Si", 0.2729, 0.9904, 0.6159], ["O", 0.2951, 0.2623, 0.2481], ["La", 0.1873, 0.6355, 0.6996], ["O", 0.8265, 0.9401, 0.6533], ["La", 0.5515, 0.4175, 0.4018], ["O", 0.9969, 0.2037, 0.8249], ["La", 0.6086, 0.3082, 0.8452], ["La", 0.1554, 0.3293, 0.4163], ["O", 0.7294, 0.075, 0.3876], ["Si", 0.3667, 0.329, 0.5074], ["O", 0.7002, 0.0839, 0.6048], ["O", 0.7372, 0.1955, 0.868], ["O", 0.9525, 0.5549, 0.3089], ["O", 0.6253, 0.2416, 0.3785], ["La", 0.6061, 0.7162, 0.713], ["O", 0.9778, 0.2482, 0.5088], ["O", 0.717, 0.6026, 0.6597], ["O", 0.7294, 0.7494, 0.8625], ["O", 0.2851, 0.0421, 0.333], ["O", 0.3889, 0.4712, 0.4766], ["La", 0.3255, 0.7418, 0.8353], ["La", 0.9645, 0.3883, 0.8496], ["La", 0.7822, 0.7541, 0.4891], ["O", 0.8856, 0.6686, 0.5752], ["O", 0.6586, 0.8133, 0.4211], ["O", 0.6223, 0.5803, 0.5561], ["La", 0.9897, 0.5984, 0.4053], ["O", 0.0606, 0.2947, 0.3068], ["O", 0.7972, 0.9188, 0.3222], ["O", 0.9989, 0.8475, 0.2469], ["O", 0.9674, 0.9169, 0.7629], ["La", 0.0762, 0.0803, 0.3048], ["O", 0.2241, 0.503, 0.8892], ["O", 0.5294, 0.852, 0.341], ["La", 0.3914, 0.7521, 0.4314], ["O", 0.0688, 0.7494, 0.7399], ["La", 0.5814, 0.0476, 0.7066], ["Si", 0.8921, 0.3151, 0.4794], ["La", 0.552, 0.1649, 0.5522], ["O", 0.5625, 0.8165, 0.6297], ["O", 0.8302, 0.5188, 0.892], ["O", 0.491, 0.2947, 0.4919], ["O", 0.1528, 0.0312, 0.6331], ["La", 0.1989, 0.99, 0.4297], ["O", 0.2251, 0.5741, 0.3745], ["O", 0.218, 0.2097, 0.7488], ["Si", 0.6278, 0.1255, 0.4187], ["O", 0.5442, 0.2099, 0.758], ["O", 0.3389, 0.1624, 0.8515], ["O", 0.9394, 0.3531, 0.4154], ["La", 0.1345, 0.7011, 0.546], ["O", 0.1718, 0.5169, 0.7853], ["La", 0.48, 0.2045, 0.2865], ["O", 0.9191, 0.4522, 0.5137], ["Si", 0.6875, 0.9129, 0.3679], ["O", 0.4201, 0.1019, 0.6458], ["O", 0.8155, 0.2408, 0.7001], ["O", 0.3947, 0.5367, 0.6803], ["O", 0.7776, 0.925, 0.5488], ["La", 0.2422, 0.9965, 0.7722], ["La", 0.2962, 0.4994, 0.2935], ["La", 0.1742, 0.796, 0.2899], ["O", 0.3697, 0.9849, 0.233], ["O", 0.1733, 0.5475, 0.6038], ["La", 0.9665, 0.7921, 0.668], ["O", 0.477, 0.0075, 0.4403], ["O", 0.0752, 0.2431, 0.6438], ["O", 0.4844, 0.6476, 0.8052], ["Si", 0.7256, 0.5529, 0.5952], ["O", 0.336, 0.3331, 0.5719], ["O", 0.661, 0.14, 0.2656], ["O", 0.7718, 0.6073, 0.4105], ["La", 0.9415, 0.3473, 0.6134], ["La", 0.9293, 0.7138, 0.82], ["La", 0.957, 0.1152, 0.7261], ["O", 0.51, 0.4657, 0.8655], ["O", 0.3497, 0.384, 0.3598], ["O", 0.7009, 0.9557, 0.7599], ["Si", 0.6007, 0.6128, 0.8325], ["O", 0.719, 0.2037, 0.4762], ["La", 0.3099, 0.297, 0.6651], ["O", 0.3157, 0.7081, 0.2551], ["H", 0.5678, 0.6037, 0.2279], ["H", 0.277, 0.2521, 0.2093], ["H", 0.9791, 0.8475, 0.2084], ["H", 0.3453, 0.9892, 0.1955], ["H", 0.5555, 0.0058, 0.8905], ["H", 0.811, 0.5509, 0.9258], ["H", 0.274, 0.505, 0.922], ["H", 0.2913, 0.0965, 0.8808]]}, "definitions": "The barrier for holes is the channel's valence edge less the insulator's, and that for electrons is the insulator's conduction edge less the channel's. By our own rule, the glass's valence edge passes over one filled level for every 20 anions, which in oxides usually puts it 0.2 to 0.7 eV under the highest, and with nitrogen can put it further. Its conduction edge passes over up to as many empty levels that are spread over fewer than ten atoms.", "run_times": ["r²SCAN and HSE06 on the channel in our DFT code, 2 runs (3 to 12 atoms): 22 to 28 s each on 16 vCPUs (AMD EPYC, Intel Xeon).", "melt, quench and vibrations of the glass with PET-MAD, 6 runs (91 atoms): 763 to 1,144 s each on 4 vCPUs (Intel Xeon).", "r²SCAN relaxation of the glass in our DFT code, 6 runs (91 atoms): 180 to 575 s each on 16 vCPUs (AMD EPYC, Intel Xeon).", "levels of the glass in our DFT code, once with HSE06 and twice with dielectric-dependent PBE0, 6 runs (91 atoms): 192 to 446 s each on 16 vCPUs (AMD EPYC, Intel Xeon).", "melt and quench of the film with PET-MAD, 16 runs (116 atoms): 871 to 2,004 s each on 4 vCPUs (AMD EPYC, Intel Xeon).", "relaxation of the sheet on the film with PET-MAD and D3, 16 runs (152 atoms): 375 to 626 s each on 4 vCPUs (AMD EPYC).", "r²SCAN+rVV10 relaxation of the stack in our DFT code, 16 runs (152 atoms): 110 to 312 s each on 16 vCPUs (AMD EPYC, Intel Xeon)."]}